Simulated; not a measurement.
{"formula": "CuAgAu2", "space_group": "P4/mmm", "property": "Mössbauer parameters", "of": {"nucleus": "197Au"}, "method": {"name": "r²SCAN", "program": "dft", "known_error": "Those of linear gold(I) were 11 to 38% too small, and those of square-planar gold(III) up to 1.9 mm/s off, most of all where the measured one is near zero."}, "notes": ["Spin–orbit coupling is left out, which can move the gradients at and beside Au. In our tests it moved some heavy elements' by next to nothing, and Bi's in Bi₂Se₃ by over half."], "structure": {"cell": {"a": 2.892, "c": 7.627}, "sites": [["Cu", "1a", 0, 0, 0], ["Ag", "1b", 0, 0, 0.5], ["Au", "2h", 0.5, 0.5, 0.2261]], "relaxed_in": "r²SCAN", "starting_structure": "a calculated one from the Alexandria database"}, "values": {"sites": {"Au": {"isomer_shift_mm_per_s": null, "quadrupole_splitting_mm_per_s": 0.61, "Vzz_1e21_V_per_m2": 5.77, "asymmetry": 0, "Vzz_axis": "along c"}}}, "ground_state": {"method": "r²SCAN", "program": "dft", "energy_above_hull_meV_per_atom": 0, "magnetic_order": "none"}, "notes_on_the_results": {"notes": ["The parameters are for atoms at rest. Velocities are for the γ ray of 77.3 keV. The splitting has the sign of eQVzz, for the ground level's tabulated quadrupole moment Q of +547 mb (Stone, IAEA, INDC(NDS)-0833, 2021).", "At Au the isomer shift comes out as +1.10 mm/s.", "By Löwdin's projections in the DFT code, Au's d orbitals hold 9.78 electrons, and dxy + dx²−y² − (dxz + dyz)/2 − dz² is −0.01, with z along the axis of Vzz. These counts move charge from anions to cations, so they compare only between sites with like neighbours, and to about 0.03 electron. A positive imbalance makes Vzz more positive, but uneven p orbitals, which aren't counted, often outweigh it.", "The isomer shift is against a source in Pt, from the density at the nucleus by a straight line that is fitted to the measured shifts of 12 sites. It misses those by nearly a fifth of their range, so the shift isn't given as a value.", "The remaining notes are on the crystal's structure and ground state.", "The crystal's relaxation began in space group Pmmm with 4 atoms in the primitive cell, and ended within 0.03 Å of the higher symmetry of space group P4/mmm."]}, "run_times": {"this_property": ["r²SCAN single point with electric field gradients (4 atoms, 15,680 k-points): 91 s on 4 vCPUs (Intel Xeon).", "r²SCAN single point with electric field gradients on a coarser k-mesh as a check (4 atoms, 6,174 k-points): 45 s on 4 vCPUs (Intel Xeon).", "r²SCAN single point (4 atoms, 3,072 k-points): 21 s on 4 vCPUs (AMD EPYC).", "Together these used 10 vCPU-minutes."]}}